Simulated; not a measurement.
{"formula": "KFeO2", "space_group": "Pbca", "property": "relaxed structure and ground state", "method": {"name": "r²SCAN+D4", "program": "dft", "in_general": "The crystal is relaxed with density functional theory in a plane-wave PAW code, using r²SCAN+D4, with spin. That is r²SCAN, a meta-GGA functional, with the D4 correction for dispersion forces. DFT starts from a learned potential's guess (PET-MAD or PET-OMat) where that lies near the starting structure, and from the starting structure too where the guess goes far. A few collinear magnetic orders are tried wherever a moment survives, and the relaxation keeps the starting symmetry unless such an order lowers it. All this is at 0 K, for perfectly ordered crystals, without zero-point energy, spin–orbit coupling or a Hubbard U. D4 adds an attraction between pairs of atoms, whose strength goes by their elements, their numbers of neighbours and their estimated charges, and a term for triples. For many elements the pairs' strength can change abruptly with the number of neighbours, which put steps of up to 40 meV per atom in the energies of their measured crystals as we scaled the cells. Such steps turned up with Be, Na, Mg, K, Ca, Cr, Mn, Fe, Co, Ni, Rb, Sr, Tc, Ru, Pd, In, Sn, Cs, Ba, Eu, Re, Os, Tl and Pb, though seldom with some of them. Smaller ones, of up to about 7 meV per atom, also turned up with some of the other elements, most often Mo and W."}, "notes": ["The dispersion term of r²SCAN+D4 can change abruptly with an atom's number of neighbours. As we scaled measured crystals' cells, this put steps of up to 12 meV per atom in the energies of some with K, and of up to 39 meV per atom in the energies of some with Fe. We didn't check this crystal or its elements' references for such a step. One could make its cell and energy wrong."], "values": {"volume_Å3_per_atom": 15.3, "density_g_per_cm3": 3.44, "formation_energy_eV_per_atom": -1.823, "band_gap_eV": 2.76, "least_direct_gap_eV": 2.76, "magnetic_order": "antiferromagnetic", "net_spin_moment_μB_per_formula_unit": 0.0, "largest_atomic_spin_moment_μB": 3.49}, "structure": {"cell": {"a": 5.541, "b": 11.132, "c": 15.877}, "sites": [["K", "8c", 0.1994, 0.2341, 0.1832], ["K", "8c", 0.2417, 0.0159, 0.5609], ["Fe", "8c", 0.2166, 0.2358, 0.435], ["Fe", "8c", 0.2627, 0.5087, 0.8106], ["O", "8c", 0.0584, 0.5226, 0.2144], ["O", "8c", 0.0768, 0.6995, 0.015], ["O", "8c", 0.1482, 0.5918, 0.3986], ["O", "8c", 0.1785, 0.1667, 0.8417]], "relaxed_in": "r²SCAN+D4", "starting_structure": "a measured one from the Crystallography Open Database", "before_relaxation": {"space_group": "Pbca", "cell": {"a": 5.577, "b": 11.227, "c": 15.89}, "sites": [["K", "8c", 0.184, 0.238, 0.18], ["K", "8c", 0.242, 0.008, 0.572], ["Fe", "8c", 0.215, 0.237, 0.435], ["Fe", "8c", 0.243, 0.506, 0.817], ["O", "8c", 0.068, 0.519, 0.216], ["O", "8c", 0.091, 0.711, 0.017], ["O", "8c", 0.157, 0.584, 0.404], ["O", "8c", 0.218, 0.169, 0.839]]}}, "measured": ["Measured at an unlisted temperature: a = 5.577 Å, b = 11.227 Å and c = 15.890 Å (Tomkowicz and Szytuła, Journal of Physics and Chemistry of Solids 38, 1117, 1977; COD 1530885). The relaxed volume is 1.6% smaller. In the measured cell, the relaxed fractional coordinates put every atom within 0.23 Å of its measured place. One K atom's 2 nearest K in the measured crystal lie at a mean of 3.31 Å, and in the relaxed one the same atoms lie at a mean of 3.41 Å. Either the calculation or the measurement may be at fault, since published coordinates are often much less sure than the cell."], "notes_on_the_results": {"notes": ["Relaxed KFeO₂: space group Pbca, 64 atoms in the primitive cell, 15.30 Å³ per atom, 3.44 g/cm³", "Neighbours: K1 has 8 O at 2.75 to 3.34 Å and 1 Fe at 3.27 Å [1 more O at 3.58 Å]. K2 has 7 O (5 at 2.63 to 2.96 and 2 at 3.33 to 3.40 Å), 1 Fe at 3.16 Å and 4 K at 3.32 to 3.47 Å [1 more O at 3.56 Å]. Fe1 and Fe2 have 4 O at 1.85 to 1.86 Å [FeO₄ tetrahedron, angles 107 to 114°]. O1 has 2 Fe at 1.85 and 1.86 Å (131° apart) and 4 K (2 at 2.67 to 2.75 and 2 at 3.20 to 3.34 Å). O2 and O3 have 2 Fe at 1.85 to 1.86 Å (130 to 139° apart) and 3 K at 2.63 to 2.97 Å. O4 has 2 Fe at 1.85 and 1.86 Å (139° apart) and 4 K at 2.75 to 3.33 Å. The shortest Fe–Fe distance is 3.37 Å.", "DFT ends in this structure both from the starting structure and from a learned potential's guess.", "Formation energy: −1.823 eV per atom, from bcc K (space group Im-3m), ferromagnetic bcc Fe (space group Im-3m) and O₂ molecules.", "Magnetism: antiferromagnetic, with no net moment. Spins are opposed in all of the Fe2–Fe2 pairs at 3.37 Å and in all of the Fe1–Fe2 pairs at 3.37 Å. The spins form alternating (120) layers, 2.0 Å apart. The moments within atomic spheres, whose radii are about 0.4 of each atom's shortest bond and so grow with it, are Fe1 ±3.48, Fe2 ±3.49 μB.", "This is the lowest state found from 85 collinear starts. On the structure relaxed from parallel spins, rougher runs with fewer k-points give the states these energies in meV per Fe, by the share of pairs that are opposed: this order (all of Fe2–Fe2 at 3.39 Å, all of Fe1–Fe2 at 3.40 Å, all at 3.47 Å and all of Fe1–Fe1 at 3.50 Å), −418; all of Fe2–Fe2 at 3.39 Å, 3/4 of Fe1–Fe2 at 3.40 Å, 3/4 at 3.47 Å and all of Fe1–Fe1 at 3.50 Å, −370; half of Fe2–Fe2 at 3.39 Å, all of Fe1–Fe2 at 3.40 Å, all at 3.47 Å and all of Fe1–Fe1 at 3.50 Å, −369; parallel, 0. With each relaxed and with the full k-points, this state lies 452 meV per Fe below parallel spins. The list leaves out further states, from −346 up.", "Band gap (r²SCAN+D4): 2.76 eV, direct, at the zone-boundary point k = (0.5, 0, 0). The conduction bands are as low at a point near k = (0.33, 0.44, 0.33), to within 0.01 eV. Here k is in the reciprocal axes of the conventional cell."]}, "run_times": {"this_calculation": ["The learned potential PET-OMat, first guess at the structure, which DFT may not use (64 atoms): 15 s on 4 vCPUs (AMD EPYC).", "r²SCAN+D4 single point, 89 runs (spin-polarised): from 12 s (64 atoms, 6 k-points, light settings) to 2.2 min (128 atoms, 6 k-points, light settings) on 16 vCPUs, summing to 40 min.", "r²SCAN+D4 single point (64 atoms, 6 k-points, light settings): 19 s on 4 vCPUs (AMD EPYC).", "r²SCAN+D4 relaxation, 3 runs (64 atoms, 8 k-points, spin-polarised): from 48 s to 1.8 min (both of those: 6 steps) on 16 vCPUs (AMD EPYC), summing to 3.5 min.", "r²SCAN+D4 single point with band energies, 2 runs (64 atoms, 48 k-points, spin-polarised): 2.3 min (bands at 28 k-points) and 8.0 min (bands at 40 k-points) on 16 vCPUs (AMD EPYC).", "Together these used 14 vCPU-hours."]}}